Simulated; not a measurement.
{"formula": "NaLi2TcO4", "space_group": "I-42m", "property": "orbital make-up of the electronic states", "method": {"name": "r²SCAN, with Löwdin's projections of the states", "program": "our DFT code", "known_error": "In our tests on 61 crystals, our DFT code and VASP agreed within 0.05 eV on a centre and 1 point on a share nine times in ten, but another choice of orbitals often changes a share by 10 to 60% of itself, and typically moves a centre by 0.1 eV, or by 0.3 for an early metal's d and 0.7 for a metal's p."}, "notes": ["Our DFT code projects the states on free atoms' orbitals, made orthogonal by Löwdin's method, and our own script averages over energy, so counts and shares are approximate.", "A shell's centre is the mean energy of the middle 80% of its filled states, over all its element's atoms, and its marks are the means around their 10% and 90% points. Its count includes its share of the bonds, so a formally empty shell has one too.", "What a shell has below the lowest energy that is counted, as in the 2s bands of N, O and F, is left out, so its count can be short.", "Energies are from the valence-band top, and states are counted down to −12 eV. A shell may have gaps between its marks, so its centre is a mean and needn't be a level. Weight in a distant band can pull a mark far out, and the centre too.", "The shares of the highest filled and the lowest empty state are means over any states that are degenerate with them. Those within 0.3 eV can differ, since a flatter band nearby can outweigh that state.", "The rest of the states lies in shells that aren't named, such as most elements' outer s, or in no orbital, as between the atoms. Most metals' empty p shells aren't projected on, so their neighbours' counts and shares take in part of that weight.", "The remaining notes are on the crystal's structure and ground state.", "r²SCAN can choose the wrong magnetic order, or give one to a crystal that really has none."], "caution": "The crystal's structure or ground state is in some doubt; see the notes after the results.", "structure": {"cell": {"a": 5.149, "c": 7.032}, "sites": [["Na", "2a", 0, 0, 0], ["Li", "4d", 0, 0.5, 0.25], ["Tc", "2b", 0, 0, 0.5], ["O", "8i", 0.2099, 0.2099, 0.3561]], "relaxed_in": "r²SCAN", "starting_structure": "a calculated one from the Alexandria database"}, "values": {"filled_shells": {"Tc 4d": {"electrons_per_atom": 4.7, "centre_eV": -5.03, "lower_mark_eV": -6.7, "upper_mark_eV": -0.1}, "O 2p": {"electrons_per_atom": 5.0, "centre_eV": -4.47, "lower_mark_eV": -6.4, "upper_mark_eV": -2.8}}, "shares_within_0.3_eV_of_the_valence_band_top_percent": {"Tc 4d": 52, "O 2p": 44, "the rest": 4}, "shares_within_0.3_eV_of_the_conduction_band_bottom_percent": {"Tc 4d": 65, "O 2p": 29, "the rest": 5}, "shares_of_the_highest_filled_state_percent": {"Tc 4d": 51, "O 2p": 46, "the rest": 3}, "shares_of_the_lowest_empty_state_percent": {"Tc 4d": 66, "O 2p": 25, "the rest": 9}}, "ground_state": {"method": "r²SCAN", "program": "our DFT code", "energy_above_hull_meV_per_atom": 69, "magnetic_order": "antiferromagnetic"}, "notes_on_the_results": {"notes": ["The remaining notes are on the crystal's structure and ground state.", "Without a U, the gap in r²SCAN of a compound with moments on an open d shell can be several times too narrow."]}, "run_times": {"this_property": ["Our DFT code, r²SCAN single point with density of states (16 atoms, 100 k-points, 968-point k-mesh for the density of states, spin-polarised): 46 s on 16 vCPUs (Intel Xeon)."]}}